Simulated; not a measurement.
{"formula": "Cu3Fe2(SeO3)6", "space_group": "P2_1/c", "property": "altermagnetism and spin splitting", "method": {"name": "r²SCAN+U (U = 3 eV on Cu and 2.5 eV on Fe)", "program": "dft", "known_error": "Its classing of a given order agreed with a second analysis for all 137 antiferromagnets in our tests, and r²SCAN overstated the largest splitting by 40% in the one metal that we set against photoemission (Yang et al., arXiv:2405.12575)."}, "notes": ["These values belong to the calculated collinear order, which may well not be the real one, and another order would have others.", "The remaining notes are on the crystal's structure and ground state.", "In our tests on ten oxides and oxychlorides of divalent Cu, the gap in r²SCAN with a U missed measured ones by 0.4 eV on average, and was from 1.0 too narrow to 0.4 too wide.", "r²SCAN+U can choose the wrong magnetic order, or give one to a crystal that really has none.", "Where Cu is beyond divalent, the gap and the moments can be false: r²SCAN with a U gave both to LaCuO₃, whose films are paramagnetic metals (Wang et al., arXiv:2504.07369, 2025)."], "structure": {"cell": {"a": 12.476, "b": 8.238, "c": 7.652, "beta": 96.08}, "sites": [["Cu", "2a", 0, 0, 0], ["Cu", "4e", 0.1193, 0.1244, 0.367], ["Fe", "4e", 0.3244, 0.5064, 0.1318], ["Se", "4e", 0.1045, 0.6878, 0.1853], ["Se", "4e", 0.2832, 0.0978, 0.0525], ["Se", "4e", 0.4561, 0.6992, 0.8589], ["O", "4e", -0.0019, 0.7328, 0.5434], ["O", "4e", 0.0173, 0.5368, 0.2451], ["O", "4e", 0.1759, 0.0347, 0.1531], ["O", "4e", 0.1724, 0.5935, 0.0352], ["O", "4e", 0.2475, 0.0138, 0.8534], ["O", "4e", 0.2479, 0.1995, 0.5077], ["O", "4e", 0.3688, 0.734, 0.1875], ["O", "4e", 0.3885, 0.5283, 0.9092], ["O", "4e", 0.4454, 0.1143, 0.7534]], "relaxed_in": "r²SCAN+U (U = 3 eV on Cu and 2.5 eV on Fe)", "starting_structure": "a measured one from the Crystallography Open Database"}, "values": {"is_altermagnet": true, "largest_spin_moment_within_a_sphere_μB": 3.98, "wave_type": "d", "mean_splitting_in_the_top_1_eV_of_filled_states_eV": 0.016, "mean_splitting_in_the_bottom_1_eV_of_empty_states_eV": 0.003, "largest_splitting_in_those_filled_states_eV": 0.086, "is_clearly_below_other_sorts_of_order": null, "best_other_order_less_best_altermagnet_meV_per_magnetic_atom": 1.0}, "ground_state": {"method": "r²SCAN+U", "program": "dft", "energy_above_hull_meV_per_atom": 0, "magnetic_order": "antiferromagnetic"}, "notes_on_the_results": {"notes": ["In the calculated order, spins are parallel out to 3.20 Å, and opposed in all of the Cu2–Fe pairs at 3.27 Å and in all of the Cu1–Cu2 pairs at 3.63 Å. An element's sites are numbered as they come in the structure. The real crystal's pattern can be another.", "It is an altermagnet, of d-wave type. No translation or inversion takes one spin's atoms to the other's, but a twofold screw rotation does. So the two spins' bands are split, with a sign that changes across two surfaces through Γ. Of the orders that were searched, the best that isn't an altermagnet lies 1 meV per Cu or Fe atom higher. That compares the best order of each sort on the structure and k-points of the search's rougher runs, and so leaves out what each gains by relaxing. The two oppose about the same shares of the near pairs of spins, so a list of orders by those shares may show them as one. An order that alternates from cell to cell is no altermagnet. For each of the 7 distinct ways to double the cell, the one that is most like this order was also run, with no atom moved from this order's own relaxed structure. The lowest of those, which alternates across the (100) planes, lies 6.4 meV per Cu or Fe atom higher. The energy that is given for the best other order counts the lowest of the doubled cells too.", "The splittings leave out spin–orbit coupling, and are between each band and the same band of the other spin at its k-point. A mean splitting is over a mesh of 251 k-points that is skewed to keep off the planes where symmetry allows no splitting. The largest splitting found in the top 1 eV of the filled states is 0.086 eV, between −0.94 and −0.85 eV from the valence top, at a point near k = (0.13, 0.32, −0.3). Bands are paired in order of energy, which understates a splitting where they cross. Here k is in the reciprocal axes of the conventional cell."]}, "run_times": {"this_property": ["r²SCAN+U single point with band energies (58 atoms, 60 k-points, bands at 125 k-points, spin-polarised): 4.1 min on 16 vCPUs (AMD EPYC).", "r²SCAN+U single point, 8 runs (spin-polarised): from 67 s (58 atoms, 32 k-points) to 4.7 min (116 atoms, 16 k-points) on 16 vCPUs (AMD EPYC), summing to 26 min.", "Together these used 8.1 vCPU-hours."]}}